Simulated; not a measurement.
{"title": "Dissociative adsorption, on bare InP(110): AlMe₃ monomer dissociates at its bond to Me", "sort": "dissociative adsorption", "process": "Steps of this sort occur in chemical vapour and atomic layer deposition. These molecules and this surface are one of many combinations that were calculated for comparison, and need not be a working process.", "equation": "AlMe₃ → AlMe₂* + Me*", "notation": "A star marks what is bound to the surface. Me is methyl. AlMe₃ arrives as a monomer. Such compounds can form dimers or chains, and the energies leave out what it takes to part those.", "surface": "bare InP(110)", "molecules": ["AlMe₃, trimethylaluminium (TMA)"], "series": [{"series": "on several surfaces: AlMe₃ monomer dissociates at its bond to Me", "what_changes": "the surface", "here": "bare InP(110)"}, {"series": "on bare InP(110): MMe₃ dissociates at its bond to Me", "what_changes": "the central atom M", "here": "Al (monomer)"}], "method": {"slab": "The slab was cut from the bulk crystal, with 5 atomic layers and a bare, relaxed back. The lowest 2 are held. The cell has r²SCAN+rVV10's own lattice constants. For this record DFT relaxed all but the 24 held atoms of the slab's 60 (In₃₀P₃₀), in a periodic cell of 12.49 by 11.77 Å at 90° (1.47 nm²) that is 25 Å high.", "dft": "Plane-wave PAW DFT in our DFT code, with a cutoff of 510 eV (around which the plane waves fade out), a 2×2 mesh of k-points shifted from Γ by 0.5 and 0.5 of a step, Gaussian smearing of 0.01 eV and a dipole correction. Each gas is one molecule in a box, at the same cutoff. Structures were converged on r²SCAN+rVV10's own forces, to 0.03 eV/Å unless a doubt says otherwise, by our optimiser, in which a learned potential only chooses the next point. Each energy is then a single point with a search for lower electronic states, magnetic ones included. The values in HSE06-D3(BJ), rev-vdW-DF2, RPBE and ωB97M-V are such single points on r²SCAN+rVV10's structures, and not those methods' own minima or saddles. RPBE has no dispersion term, so can put a state that dispersion binds, as it does a large adsorbed molecule, far too high.", "search": "Paths were searched with the potential PET-MAD (PET-MAD-S 1.6, learned from r²SCAN without spin), with D3(BJ) added. From 4 choices of reacting atoms it relaxed 202 poses with the bonds half made, tried to climb from 14 of them to saddles, and drove the bonds from 20 other starts, and found 22 paths, repeats included. The choices were of these sorts: with the molecule's Al brought to a P atom bonded to three In, and its C to an In atom bonded to three P, across the bond between those; with the molecule's Al brought to a P atom bonded to four In, and its C to an In atom bonded to three P, across the bond between those. A second learned potential made 123 further searches for saddles and relaxed 200 poses of the adsorbed gas. 4 of the lowest paths were then tried in DFT. The record gives one that runs downhill from the gas if there is one, and otherwise the lowest, preferring those without side reactions. Each saddle has a negative curvature in DFT, and was followed down on both sides. A lower path, or another reaction altogether, may exist. Any barrier between the gas and the path's start wasn't searched for in DFT.", "zero_point_terms": "They are harmonic, from the vibrations of 19 atoms at and around the reacting bonds, with all the others held. Each is for r²SCAN+rVV10's own states, and needn't suit a method whose value is between others.", "warnings": "The optimiser's points go through the program's interface for dynamics, which can warn of a trajectory's energy whenever the search jumps to an unrelated structure. A real change of electronic state at a given structure shows against its single point, and is then listed as a doubt."}, "known_errors": ["This sort of step missed our check against measurements. Against 2 measured activation energies of water's and methanol's sticking on Si(001), with zero-point terms added, r²SCAN+rVV10 was off by 0.45 eV on average (123% of their mean size), and too low in each. On the same structures the error was 0.27 eV (74%) in HSE06-D3(BJ), 0.33 eV (92%) in rev-vdW-DF2, 0.15 eV (40%) in RPBE. An apparent activation energy of sticking is only a rough measure of the saddle's energy from the gas. No precursor was checked.", "In 97 random steps of this kind, searched with one potential, a second search with twice the tries found a path more than 0.1 eV lower, or one with no barrier, in 16, where barriers averaged 0.9 eV. Three slower ones hadn't ended, and neither search can find a mechanism that wasn't among its routes.", "On our structures, mostly of non-metals, VASP's single points repeated 133 of r²SCAN+rVV10's barriers to 0.008 eV on average (1% of their mean size), and 159 reaction energies to 0.012 eV (1%). A finer k-mesh moved such values by under 0.01 eV on average (under 1%), and by 0.17 eV at most.", "Energies are electronic ones, extrapolated to no smearing, with no zero-point, thermal or entropy terms and no spin–orbit coupling. They hold for this slab and coverage, and the slab's size wasn't varied for this case."], "reacting_bonds": {"site_and_mechanism": "with the molecule's Al brought to a P atom bonded to three In, and its C to an In atom bonded to three P, across the bond between those", "bonds_to_form": ["Al61–P60", "C62–In50"], "bonds_to_break": ["Al61–C62"], "bonds_free_to_break_or_stay": ["P60–In50"]}, "outcome": "One saddle was found on the path.", "values": [{"quantity": "barrier", "definition": "The energy of the saddle less that of the adsorbed complex. The path itself starts 0.30 eV above the latter, and no barrier between those two was calculated.", "eV": {"r²SCAN+rVV10": 0.46, "HSE06-D3(BJ)": 0.42, "rev-vdW-DF2": 0.41, "RPBE": 0.19, "ωB97M-V": 0.34}, "agreement": "The slab's 4 methods with dispersion span 0.12 eV, or 26% of r²SCAN+rVV10's value.", "zero_point_term_to_add_eV": {"r²SCAN+rVV10": -0.01}}, {"quantity": "saddle's energy from the gas", "definition": "The energy of the saddle less that of the reactants apart. It's negative where the saddle lies below the gas's level.", "eV": {"r²SCAN+rVV10": -0.99, "HSE06-D3(BJ)": -1.16, "rev-vdW-DF2": -0.78, "RPBE": -0.03, "ωB97M-V": -1.05}, "agreement": "The slab's 4 methods with dispersion agree on the sign, and span 0.38 eV, or 38% of r²SCAN+rVV10's value.", "zero_point_term_to_add_eV": {"r²SCAN+rVV10": 0.06}}, {"quantity": "reverse barrier", "definition": "The energy of the saddle less that of the path's end.", "eV": {"r²SCAN+rVV10": 0.32, "HSE06-D3(BJ)": 0.36, "rev-vdW-DF2": 0.32, "RPBE": 0.05, "ωB97M-V": 0.35}, "agreement": "The slab's 4 methods with dispersion span 0.04 eV, or 12% of r²SCAN+rVV10's value.", "zero_point_term_to_add_eV": {"r²SCAN+rVV10": 0.0}}, {"quantity": "adsorption energy", "definition": "The energy of the adsorbed complex less that of the reactants apart. It's negative where the gas binds, before it reacts. Only places near the reacting sites were searched.", "eV": {"r²SCAN+rVV10": -1.45, "HSE06-D3(BJ)": -1.58, "rev-vdW-DF2": -1.19, "RPBE": -0.22, "ωB97M-V": -1.39}, "agreement": "The slab's 4 methods with dispersion agree on the sign, and span 0.39 eV, or 27% of r²SCAN+rVV10's value. RPBE, without dispersion, has the same sign as r²SCAN+rVV10.", "zero_point_term_to_add_eV": {"r²SCAN+rVV10": 0.08}}, {"quantity": "reaction energy", "definition": "The energy of the path's end less that of the reactants apart. It's negative where the step releases energy. The product is the minimum in which this path ends, and may not be the lowest.", "eV": {"r²SCAN+rVV10": -1.31, "HSE06-D3(BJ)": -1.52, "rev-vdW-DF2": -1.1, "RPBE": -0.08, "ωB97M-V": -1.4}, "agreement": "The slab's 4 methods with dispersion agree on the sign, and span 0.42 eV, or 32% of r²SCAN+rVV10's value. RPBE, without dispersion, has the same sign as r²SCAN+rVV10.", "zero_point_term_to_add_eV": {"r²SCAN+rVV10": 0.06}}, {"quantity": "reaction energy to the lowest product found", "definition": "The same equation's energy, to the lowest product of a separate search over sites and conformers, which a learned potential proposed and DFT relaxed. No path to that product was calculated. This case's series take this value. Its route or site, before it relaxed: with the molecule's Al brought to a P atom bonded to three In, and its C to an In atom bonded to three P, across the bond between those. In it In50 is bonded to C66, P56, P44 and P60; P60 is bonded to Al61, In54, In37 and In50; Al61 is bonded to C70, C62, P60 and P58; C66 is bonded to H68, H69, H67 and In50. It's the lower of the two in r²SCAN+rVV10, but in ωB97M-V the product of the plain reaction energy lies lower.", "eV": {"r²SCAN+rVV10": -1.42, "HSE06-D3(BJ)": -1.59, "rev-vdW-DF2": -1.18, "RPBE": -0.37, "ωB97M-V": -1.36}, "agreement": "The slab's 4 methods with dispersion agree on the sign, and span 0.41 eV, or 29% of r²SCAN+rVV10's value. RPBE, without dispersion, has the same sign as r²SCAN+rVV10."}], "rate_constants": {"about": "log₁₀ of rates in s⁻¹ over one saddle at one site, by harmonic transition-state theory. Each takes its method's energies, and r²SCAN+rVV10's quantum vibrations of the atoms that the zero-point terms cover, with those under 50 cm⁻¹ raised to that. The spread is that of the methods with dispersion. It isn't the whole error, since tunnelling, other paths, anharmonic motion and the other atoms' entropy are left out. None is given where a barrier is too low for the theory, or from a molecule that the method binds by under 3kT. They haven't been checked against measurements, and aren't rates of growth or etching.", "tables": [{"of": "From the gas over the saddle. It's for a free site and an ideal gas at 1 Torr, and holds while adsorbed molecules mostly desorb again. None is given where they would mostly fill the site.", "rates": [{"celsius": 400, "log10_per_second": {"r²SCAN+rVV10": null, "HSE06-D3(BJ)": null, "rev-vdW-DF2": 4.7, "RPBE": -0.9, "ωB97M-V": null}}]}, {"of": "From the adsorbed complex over the saddle. The molecule can desorb instead, so this doesn't rank gases by how readily they react.", "rates": [{"celsius": 100, "log10_per_second": {"r²SCAN+rVV10": 6.9, "HSE06-D3(BJ)": 7.5, "rev-vdW-DF2": 7.5, "RPBE": 10.5, "ωB97M-V": 8.5}, "spread_in_decades": 1.6}, {"celsius": 200, "log10_per_second": {"r²SCAN+rVV10": 8.3, "HSE06-D3(BJ)": 8.7, "rev-vdW-DF2": 8.7, "RPBE": 11.1, "ωB97M-V": 9.5}, "spread_in_decades": 1.2}, {"celsius": 300, "log10_per_second": {"r²SCAN+rVV10": 9.1, "HSE06-D3(BJ)": 9.5, "rev-vdW-DF2": 9.5, "RPBE": null, "ωB97M-V": 10.2}, "spread_in_decades": 1.1}, {"celsius": 400, "log10_per_second": {"r²SCAN+rVV10": 9.7, "HSE06-D3(BJ)": 10.1, "rev-vdW-DF2": 10.1, "RPBE": null, "ωB97M-V": 10.6}, "spread_in_decades": 0.9}]}, {"of": "Backwards from the path's end over the saddle.", "rates": [{"celsius": 100, "log10_per_second": {"r²SCAN+rVV10": 8.1, "HSE06-D3(BJ)": 7.6, "rev-vdW-DF2": 8.1, "RPBE": 11.7, "ωB97M-V": 7.7}, "spread_in_decades": 0.5}, {"celsius": 200, "log10_per_second": {"r²SCAN+rVV10": 9.0, "HSE06-D3(BJ)": 8.6, "rev-vdW-DF2": 9.0, "RPBE": 11.8, "ωB97M-V": 8.7}, "spread_in_decades": 0.4}, {"celsius": 300, "log10_per_second": {"r²SCAN+rVV10": 9.6, "HSE06-D3(BJ)": 9.3, "rev-vdW-DF2": 9.6, "RPBE": 11.9, "ωB97M-V": 9.4}, "spread_in_decades": 0.3}, {"celsius": 400, "log10_per_second": {"r²SCAN+rVV10": 10.0, "HSE06-D3(BJ)": 9.7, "rev-vdW-DF2": 10.0, "RPBE": 12.0, "ωB97M-V": 9.8}, "spread_in_decades": 0.3}]}]}, "states": {"about": "All of these are r²SCAN+rVV10's, unless a key names another method. An atom's number is its place in the cell, and a bonded neighbour is any atom within about 1.3 times the sum of the covalent radii, which at a saddle can be a mere contact. Energies count from the surface before the step, with any arriving gas far away. An imaginary wavenumber is from DFT's curvature along a direction that the optimiser's model gave, so its size is a lower limit. A slab's gap and edges are those of the whole thin slab at its k-points, surface states and underside included, so they aren't the material's own. Those points omit Γ, so they can overstate even the slab's gap, and serve only to compare states. Where a molecule has no bound empty level, its LUMO is a state of its box. The dipole is the whole cell's, and is positive where its positive end is on top.", "in_order": [{"state": "the surface before the step", "is": "a minimum", "lengths_Å": {"P60–In50": 2.51}, "bonded_neighbours_Å": {"In50": "P60 2.51, P56 2.51, P44 2.52", "P60": "In50 2.51, In54 2.51, In37 2.57"}, "bader_charges_e": {"In50": 0.87, "P60": -0.82}, "gap_eV": {"r²SCAN+rVV10": 1.87, "HSE06-D3(BJ)": 2.25}, "band_edges_from_the_vacuum_eV": {"r²SCAN+rVV10": {"highest_filled": -5.66, "lowest_empty": -3.79}, "HSE06-D3(BJ)": {"highest_filled": -5.86, "lowest_empty": -3.61}}, "dipole_e_Å": 0.0}, {"state": "the arriving gas", "is": "a molecule of AlC₃H₉", "lengths_Å": {"Al61–C62": 1.95}, "bonded_neighbours_Å": {"Al61": "C62 1.95, C66 1.95, C70 1.95", "C62": "H65 1.09, H64 1.09, H63 1.10, Al61 1.95"}, "bader_charges_e": {"Al61": 2.35, "C62": -0.75}, "homo_lumo_gap_eV": {"r²SCAN+rVV10": 5.74, "HSE06-D3(BJ)": 6.39}}, {"state": "the adsorbed complex", "is": "a minimum off the path, the lowest that was found with the gas whole, which may lie at another site", "energy_eV": -1.45, "lengths_Å": {"Al61–C62": 2.03, "Al61–P60": 2.5, "H64–In49": 2.21}, "bonded_neighbours_Å": {"In49": "H64 2.21, P55 2.52, P59 2.53, P43 2.56, C62 2.72", "P60": "Al61 2.50, In54 2.53, In50 2.53, In37 2.60", "Al61": "C66 1.96, C70 2.01, C62 2.03, P60 2.50", "C62": "H65 1.09, H63 1.09, H64 1.10, Al61 2.03, In49 2.72", "H64": "C62 1.10, In49 2.21"}, "bader_charges_e": {"In49": 0.96, "P60": -1.14, "Al61": 2.35, "C62": -0.69, "H64": -0.07, "sum over the atoms from the gas": 0.09}, "gap_eV": {"r²SCAN+rVV10": 1.89, "HSE06-D3(BJ)": 2.28}, "dipole_e_Å": -0.01, "other_bonds_since_the_reactants": "In49–C62 and In49–H64 formed"}, {"state": "the path's start", "is": "a minimum", "energy_eV": -1.15, "lengths_Å": {"Al61–P60": 2.5, "C62–In50": 2.45, "Al61–C62": 2.11, "P60–In50": 2.58}, "other_bonds_since_the_reactants": "In50–Al61 formed"}, {"state": "the saddle", "is": "a saddle", "energy_eV": -0.99, "lengths_Å": {"Al61–P60": 2.34, "C62–In50": 2.22, "Al61–C62": 2.79, "P60–In50": 2.63}, "angles_deg": {"C62–Al61–P60": 92, "In50–P60–Al61": 80, "Al61–C62–In50": 79, "P60–In50–C62": 100}, "imaginary_wavenumber_per_cm": 59, "bonded_neighbours_Å": {"In50": "C62 2.22, P44 2.54, P56 2.55, P60 2.63", "P60": "Al61 2.34, In54 2.51, In37 2.54, In50 2.63", "Al61": "C66 1.94, C70 1.95, P60 2.34", "C62": "H64 1.09, H63 1.09, H65 1.10, In50 2.22"}, "bader_charges_e": {"In50": 1.02, "P60": -1.37, "Al61": 2.31, "C62": -0.46, "sum over the atoms from the gas": 0.34}, "gap_eV": {"r²SCAN+rVV10": 1.88, "HSE06-D3(BJ)": 2.26}, "dipole_e_Å": 0.21}, {"state": "the path's end", "is": "a minimum", "energy_eV": -1.31, "lengths_Å": {"Al61–P60": 2.32, "C62–In50": 2.17, "Al61–C62": 5.01, "P60–In50": 2.67}, "bonded_neighbours_Å": {"In50": "C62 2.17, P56 2.55, P44 2.58, P60 2.67", "P60": "Al61 2.32, In54 2.53, In37 2.59, In50 2.67", "Al61": "C70 1.95, C66 1.95, P60 2.32", "C62": "H64 1.09, H63 1.09, H65 1.09, In50 2.17"}, "bader_charges_e": {"In50": 1.05, "P60": -1.37, "Al61": 2.28, "C62": -0.37, "sum over the atoms from the gas": 0.36}, "gap_eV": {"r²SCAN+rVV10": 1.89, "HSE06-D3(BJ)": 2.28}, "dipole_e_Å": 0.28}]}, "structures": {"about": "Positions in Å of the reacting groups and the atoms that hold them, with the vacuum along +z. The slab is periodic in its plane, so two bonded atoms may be printed a cell apart. The minima and saddles are r²SCAN+rVV10's.", "the path's start": "In37 2.11 8.89 12.46; P44 4.16 4.40 12.47; In50 4.20 6.14 14.30; In54 -0.05 6.25 14.15; P56 6.23 7.56 14.78; P60 2.06 7.54 14.63; Al61 2.48 6.23 16.70; C62 3.94 4.76 16.31; H63 5.03 4.70 16.18; H64 3.50 3.85 15.90; H65 3.87 4.68 17.41; C66 3.10 7.44 18.10; H67 4.01 7.97 17.80; H68 3.33 6.91 19.03; H69 2.35 8.20 18.33; C70 0.83 5.16 16.84; H71 -0.07 5.76 16.99; H72 0.66 4.47 16.00; H73 0.88 4.49 17.71", "the saddle": "In37 2.11 8.93 12.45; P44 4.18 4.41 12.49; In50 4.27 5.91 14.54; In54 -0.13 6.20 14.08; P56 6.22 7.54 14.78; P60 2.08 7.35 14.44; Al61 2.29 7.11 16.76; C62 3.97 4.90 16.50; H63 4.86 4.26 16.56; H64 3.10 4.25 16.52; H65 4.01 5.52 17.40; C66 3.45 8.32 17.74; H67 4.40 8.49 17.22; H68 3.69 7.95 18.74; H69 2.97 9.30 17.86; C70 0.89 5.97 17.48; H71 -0.06 6.52 17.56; H72 0.70 5.08 16.86; H73 1.13 5.60 18.48", "the path's end": "In37 2.10 8.83 12.40; P44 4.17 4.47 12.53; In50 4.34 5.88 14.69; In54 -0.14 6.29 14.11; P56 6.25 7.56 14.80; P60 2.12 7.36 14.53; Al61 2.00 9.23 15.90; C62 4.04 4.69 16.47; H63 4.84 3.95 16.55; H64 3.09 4.17 16.42; H65 4.06 5.34 17.35; C66 3.69 9.97 16.52; H67 4.52 9.83 15.82; H68 4.01 9.46 17.43; H69 3.61 11.03 16.79; C70 0.30 9.98 16.49; H71 -0.52 9.89 15.77; H72 -0.06 9.43 17.37; H73 0.40 11.02 16.82"}, "run_times": ["search for the step's paths with the learned potential PET-MAD and D3(BJ) (73 atoms): 2,301 s on 16 vCPUs (AMD EPYC).", "first guesses at the step's saddles with the learned potential PET-MAD and D3(BJ) (73 atoms): 293 s on 16 vCPUs (AMD EPYC).", "searches for saddles and their ends with a learned potential, and not DFT, 3 runs (73 atoms): 6 to 257 s each on one shared H100.", "turning groups about their bonds, with no energies: 2 s on 4 vCPUs (AMD EPYC).", "relaxations with a learned potential, and not DFT, 2 runs (73 atoms): 18 to 59 s each on one shared H100.", "checks of the proposed structures with the learned potential PET-MAD and D3(BJ), 2 runs (73 atoms): 15 to 418 s each on 8 vCPUs (Intel Xeon).", "r²SCAN+rVV10 relaxation in our DFT code, with the learned potential PET-MAD choosing the steps, 9 runs (60 to 73 atoms): 54 to 301 s each on 16 vCPUs (AMD EPYC, Intel Xeon).", "r²SCAN+rVV10 single point in our DFT code, with a search for lower electronic states, 12 runs (60 to 73 atoms): 91 to 452 s each on 16 vCPUs (AMD EPYC, AMD EPYC 9755, Intel Xeon).", "r²SCAN+rVV10 relaxation of a molecule in our DFT code, with the learned potential PET-MAD choosing the steps (13 atoms): 20 s on 8 vCPUs (AMD EPYC).", "r²SCAN+rVV10 single point of a molecule in our DFT code, with a search for lower electronic states (13 atoms): 33 s on 8 vCPUs (AMD EPYC).", "r²SCAN+rVV10 search for saddles and their ends in our DFT code, with the learned potential PET-MAD choosing the steps (73 atoms): 3,455 s on 16 vCPUs (Intel Xeon).", "search for the lowest product with the learned potential PET-MAD and D3(BJ) (73 atoms): 245 s on 16 vCPUs (AMD EPYC).", "rev-vdW-DF2 single point in our DFT code, with a search for lower electronic states, 2 runs (60 to 73 atoms): 47 to 287 s each on 16 vCPUs (AMD EPYC 9R45, Intel Xeon).", "RPBE single point in our DFT code, with a search for lower electronic states, 2 runs (60 to 73 atoms): 50 to 97 s each on 16 vCPUs (AMD EPYC).", "HSE06-D3(BJ) single point in our DFT code, with a search for lower electronic states (73 atoms): 21 s on one H100.", "ωB97M-V single point in our DFT code, with a search for lower electronic states (73 atoms): 57 s on one H100.", "rev-vdW-DF2 single point of a molecule in our DFT code, with a search for lower electronic states (13 atoms): 16 s on 8 vCPUs (AMD EPYC).", "RPBE single point of a molecule in our DFT code, with a search for lower electronic states (13 atoms): 9 s on 8 vCPUs (AMD EPYC).", "HSE06-D3(BJ) single point of a molecule in our DFT code, with a search for lower electronic states (13 atoms): 20 s on 8 vCPUs (AMD EPYC).", "ωB97M-V single point of a molecule in our DFT code, with a search for lower electronic states (13 atoms): 58 s on 8 vCPUs (AMD EPYC).", "HSE06-D3(BJ) single point in our DFT code, with a search for lower electronic states (60 atoms): 339 s on 16 vCPUs (AMD EPYC).", "ωB97M-V single point in our DFT code, with a search for lower electronic states (60 atoms): 3,442 s on 16 vCPUs (Intel Xeon).", "rev-vdW-DF2 single points on 3 structures in our DFT code, with a search for lower electronic states (73 atoms): 212 s on 16 vCPUs (AMD EPYC).", "RPBE single points on 3 structures in our DFT code, with a search for lower electronic states (73 atoms): 1,188 s on 16 vCPUs (Intel Xeon).", "HSE06-D3(BJ) single points on 3 structures in our DFT code, with a search for lower electronic states (73 atoms): 54 s on one H100.", "ωB97M-V single points on 3 structures in our DFT code, with a search for lower electronic states (73 atoms): 190 s on one H100.", "r²SCAN+rVV10 force constants by finite differences in our DFT code, 4 runs (60 to 73 atoms): 471 to 4,469 s each on 16 vCPUs (AMD EPYC, Intel Xeon).", "r²SCAN+rVV10 force constants by finite differences in our DFT code (13 atoms): 259 s on 8 vCPUs (AMD EPYC)."]}